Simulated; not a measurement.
{"formula": "SrHAsO4·H2O", "space_group": "Pbca", "property": "electric field gradients and quadrupole couplings", "method": {"name": "r²SCAN", "program": "dft", "known_error": "In our tests on 74 crystals, 83 quadrupole couplings of various elements lay typically 10% from the measured ones, and within 25% four times in five, though small ones can be far off."}, "notes": ["The gradients are for atoms at rest. Vzz is the tensor's principal value of largest size. A coupling is the size of eQVzz/h, for the isotope's tabulated quadrupole moment Q (Stone, IAEA, INDC(NDS)-0833, 2021). A site's number counts its element's sites in the structure's order.", "Our tests had no ²H. Where water or a CH₃, NH₃ or NH₄ group turns, a measured coupling is an average, and can be far smaller.", "The remaining notes are on the crystal's structure and ground state.", "The gap in r²SCAN is typically 20 to 30% too narrow, by our tests."], "caution": "Some of these results are doubtful; see the notes after them.", "values": {"sites": {"Sr": {"Vzz_1e21_V_per_m2": 5.53, "asymmetry": 0.83, "isotope": "87Sr", "quadrupole_coupling_size_MHz": 40.8, "highest_NQR_line_MHz": 6.41}, "H1": {"Vzz_1e21_V_per_m2": 3.39, "asymmetry": 0.12, "isotope": "2H", "quadrupole_coupling_size_MHz": 0.234, "highest_NQR_line_MHz": 0.182}, "H2": {"Vzz_1e21_V_per_m2": 3.21, "asymmetry": 0.1, "isotope": "2H", "quadrupole_coupling_size_MHz": 0.222, "highest_NQR_line_MHz": 0.172}, "H3": {"Vzz_1e21_V_per_m2": 2.82, "asymmetry": 0.15, "isotope": "2H", "quadrupole_coupling_size_MHz": 0.195, "highest_NQR_line_MHz": 0.153}, "As": {"Vzz_1e21_V_per_m2": 10.5, "asymmetry": 0.06, "Vzz_axis": "towards a neighbouring O", "isotope": "75As", "quadrupole_coupling_size_MHz": 78.9, "highest_NQR_line_MHz": 39.4}, "O1": {"Vzz_1e21_V_per_m2": 12.6, "asymmetry": 0.11, "isotope": "17O", "quadrupole_coupling_size_MHz": 7.82, "highest_NQR_line_MHz": 2.34}, "O2": {"Vzz_1e21_V_per_m2": 12.9, "asymmetry": 0.07, "isotope": "17O", "quadrupole_coupling_size_MHz": 7.97, "highest_NQR_line_MHz": 2.39}, "O3": {"Vzz_1e21_V_per_m2": -12.3, "asymmetry": 0.84, "isotope": "17O", "quadrupole_coupling_size_MHz": 7.6, "highest_NQR_line_MHz": 2.06}, "O4": {"Vzz_1e21_V_per_m2": 12.9, "asymmetry": 0.16, "isotope": "17O", "quadrupole_coupling_size_MHz": 7.96, "highest_NQR_line_MHz": 2.38}, "O5": {"Vzz_1e21_V_per_m2": -12.4, "asymmetry": 0.79, "isotope": "17O", "quadrupole_coupling_size_MHz": 7.66, "highest_NQR_line_MHz": 2.09}}}, "structure": {"cell": {"a": 7.465, "b": 8.442, "c": 14.212}, "sites": [["Sr", "8c", 0.1356, 0.1779, 0.0832], ["H", "8c", 0.055, 0.6681, 0.6223], ["H", "8c", 0.1025, 0.6021, 0.7222], ["H", "8c", 0.2271, 0.7523, 0.3052], ["As", "8c", 0.1443, 0.0532, 0.3872], ["O", "8c", 0.0136, 0.6591, 0.0566], ["O", "8c", 0.0749, 0.6198, 0.8421], ["O", "8c", 0.1386, 0.5982, 0.6556], ["O", "8c", 0.1716, 0.5417, 0.4535], ["O", "8c", 0.1975, 0.1612, 0.2847]], "relaxed_in": "r²SCAN", "starting_structure": "a measured one from the Crystallography Open Database"}, "ground_state": {"method": "r²SCAN", "program": "dft", "energy_above_hull_meV_per_atom": 0, "magnetic_order": "none"}, "notes_on_the_results": {"notes": ["Among the atoms of As, Vzz lies along 4 different directions.", "By Löwdin's projections, As's p orbital along the axis of Vzz holds 0.66 electrons, and the two across it 0.67 each on average. These counts move charge from anions to cations, so they compare only between sites with like neighbours, and to about 0.03 electron. In our tests an imbalance of under 0.2 electron followed the gradient poorly.", "Where the asymmetry is near 1, Vzz's sign and axis say little."]}, "run_times": {"this_property": ["r²SCAN single point with electric field gradients (80 atoms, 48 k-points): 35 s on 16 vCPUs (Intel Xeon).", "r²SCAN single point (80 atoms, 48 k-points): 88 s on 16 vCPUs (Intel Xeon).", "Together these used 33 vCPU-minutes."]}}